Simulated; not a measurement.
{"formula": "TlCl", "space_group": "Cmcm", "property": "lattice thermal conductivity", "of": {"temperature_K": 600}, "method": {"name": "the phonons' Boltzmann equation by relaxation times, with three-phonon and isotope scattering, and wave-like tunnelling between branches, on forces from r²SCAN+rVV10", "program": "The DFT code and phono3py 4.13, with our own scripts for the force constants", "known_error": "In our tests near 300 K, some in PBEsol, crystals that were too anharmonic for this method or had imaginary modes came out at 0.3 to 4 times the measured value."}, "notes": ["Wavevectors q are in the reciprocal axes of the conventional cell.", "The vibrations are calculated without spin–orbit coupling, which can shift them with such heavy atoms.", "The remaining notes are on the crystal's structure and ground state.", "A real form can lie above another if it is made at high pressure or temperature. DFT can also misrank two forms, as r²SCAN puts rutile above anatase, and hcp Co above bcc.", "Without spin–orbit coupling, the gap in r²SCAN+rVV10 of a halide of Tl or Pb is typically about 10% too narrow.", "With spin–orbit coupling a gap in r²SCAN+rVV10 is usually too narrow, so it needn't be nearer the real one than the gap without."], "caution": "Some of these results are doubtful; see the notes after them.", "structure": {"cell": {"a": 4.131, "b": 11.875, "c": 4.788}, "sites": [["Tl", "4c", 0, 0.1107, 0.25], ["Cl", "4c", 0, 0.3606, 0.25]], "relaxed_in": "r²SCAN+rVV10", "starting_structure": "a calculated one from the Materials Project"}, "values": {"conductivity_W_per_m_K": null}, "ground_state": {"method": "r²SCAN+rVV10", "program": "dft", "energy_above_hull_meV_per_atom": 14, "magnetic_order": "none"}, "notes_on_the_results": {"notes": ["The conductivity isn't settled, since the fitted force constants give imaginary phonons, among them a long sound wave of 2i cm⁻¹ at q = (0, 1/5, 0) (in the Brillouin zone of Cmcm), moving the atoms mostly along a, with 85% of its kinetic energy on Tl and 15% on Cl, which may be the fit's error or a real instability.", "With the imaginary modes simply left out, phono3py gives 0.47 W/(m K) at 600 K, as a mean over directions, with principal values from 0.37 to 0.58. That is by relaxation times and tunnelling, and without four-phonon scattering. It may be far off, and counts as no value. In our test in DFT, five real crystals with modes of up to 110i cm⁻¹ came out at 0.3 to 1.9 times their measured conductivities.", "A separate calculation of its harmonic spectrum, by frozen waves, found no imaginary mode at its own wavevectors.", "The remaining notes are on the crystal's structure and ground state.", "The crystal lies 14 meV per atom above another structure of this formula, a measured one (COD 9008794) in space group Pm-3m."]}, "run_times": {"this_property": ["Drawing of randomly displaced supercells: 1 s on 4 vCPUs (AMD EPYC).", "r²SCAN+rVV10 single point, 118 runs: from 6 s (16 atoms, 4 k-points) to 20 s (32 atoms, 4 k-points) on 4 vCPUs (AMD EPYC), summing to 23 min.", "r²SCAN+rVV10 single point, 14 runs: from 5 s (28 atoms, 2×2×2 k-mesh) to 9 s (32 atoms, 2×2×2 k-mesh) on 16 vCPUs (AMD EPYC), summing to 1.7 min.", "r²SCAN DFPT permittivity and Born charges with their ground state (4 atoms, 144 k-points, further k-points of its own for the field's response): 30 s on 4 vCPUs (AMD EPYC).", "phono3py, harmonic phonons, after a fit of force constants to given forces (4 atoms, 3,570 q-points): 6 s on 16 vCPUs (AMD EPYC).", "phono3py, phonon Boltzmann transport by relaxation times with three-phonon scattering, after a fit of force constants to given forces (4 atoms, 3,570 q-points): 2.9 min on 16 vCPUs (AMD EPYC).", "Together these used 2.8 vCPU-hours."]}}